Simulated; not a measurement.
{"formula": "Ba3MgNb2O9", "space_group": "P-3m1", "property": "Seebeck coefficient against doping and temperature", "of": {"carriers": "holes"}, "method": {"name": "Boltzmann equation at a constant relaxation time, on HSE06's bands with spin–orbit coupling, as our own script fitted them to its levels and r²SCAN's", "program": "The DFT code and BoltzTraP2 26.3.1"}, "notes": ["BoltzTraP2 interpolated the bands from 139 k-points that symmetry leaves distinct, and misses further points near the edges by about 2 meV.", "Each mass is that of one parabolic band with as many holes and the same conductivity or Seebeck coefficient.", "The values without an axis are for grains of all orientations side by side.", "While one sign of carrier conducts, the coefficient depends on how the relaxation time changes with energy, and not on its length. The second set of values has scattering in proportion to the density of states, which in doped crystals missed measurements by more, nearly always falling short, and sometimes had the wrong sign.", "Doping only moves the Fermi level in the static crystal's bands, which is crude at 10²¹ per cm³. Phonon drag and polarons are left out, and whether the crystal can be so doped or so heated isn't calculated.", "The remaining notes are on the crystal's structure and ground state.", "In a wide-gap oxide of Ti, V, Nb, Ta, Mo or W, the gap in r²SCAN is typically 0 to 15% below the measured edge of absorption, by our tests."], "caution": "Some of these results are doubtful; see the notes after them.", "values": {"net_doping_per_cm3": [1e+18, 1e+19, 1e+20, 1e+21], "seebeck_coefficient_microvolt_per_K": {"300 K": [738, 540, 344, 159], "600 K": [805, 607, 409, 211], "900 K": [837, 639, 441, 242]}, "seebeck_coefficient_with_scattering_by_density_of_states_microvolt_per_K": {"300 K": [669, 471, 281, 131], "600 K": [774, 575, 378, 189], "900 K": [812, 614, 416, 219]}, "seebeck_coefficient_by_axis_microvolt_per_K": {"a": {"300 K": [739, 541, 344, 160], "600 K": [808, 610, 411, 214], "900 K": [842, 644, 445, 247]}, "c": {"300 K": [736, 538, 342, 157], "600 K": [800, 601, 403, 205], "900 K": [827, 629, 430, 231]}}, "conductivity_over_relaxation_time_1e18_per_ohm_m_s": {"300 K": [0.014, 0.14, 1.4, 14], "600 K": [0.013, 0.13, 1.3, 12], "900 K": [0.011, 0.11, 1.1, 11]}, "conductivity_over_relaxation_time_by_axis_1e18_per_ohm_m_s": {"a": {"300 K": [0.014, 0.14, 1.4, 14], "600 K": [0.013, 0.13, 1.3, 13], "900 K": [0.012, 0.12, 1.2, 11]}, "c": {"300 K": [0.014, 0.14, 1.4, 13], "600 K": [0.012, 0.12, 1.2, 12], "900 K": [0.011, 0.11, 1.1, 10]}}, "fermi_level_below_the_valence_band_top_eV": {"300 K": [-0.15, -0.09, -0.03, 0.05], "600 K": [-0.36, -0.24, -0.12, 0.01], "900 K": [-0.59, -0.41, -0.23, -0.04]}, "conductivity_mass_in_electron_masses": {"300 K": [2.0, 2.0, 2.0, 2.1], "600 K": [2.2, 2.2, 2.2, 2.3], "900 K": [2.5, 2.5, 2.5, 2.6]}, "seebeck_mass_in_electron_masses": {"300 K": [6.6, 6.7, 6.7, 6.7], "600 K": [5.6, 5.6, 5.6, 5.3], "900 K": [4.8, 4.8, 4.8, 4.6]}, "highest_power_factor_over_relaxation_time_1e10_W_per_m_K2_s": {"300 K": 35, "600 K": 56, "900 K": 64}, "doping_at_that_power_factor_per_cm3": {"300 K": 1e+21, "600 K": 1e+21, "900 K": 1e+21}, "seebeck_coefficient_at_that_power_factor_microvolt_per_K": {"300 K": 159, "600 K": 211, "900 K": 242}, "gap_of_these_bands_eV": 4.26}, "structure": {"cell": {"a": 5.785, "c": 7.1}, "sites": [["Ba", "1a", 0, 0, 0], ["Ba", "2d", "1/3", "2/3", 0.3331], ["Mg", "1b", 0, 0, 0.5], ["Nb", "2d", "1/3", "2/3", 0.8212], ["O", "3e", 0.5, 0, 0], ["O", "6i", 0.1718, 0.8282, 0.6745]], "relaxed_in": "r²SCAN", "starting_structure": "a measured one from the Crystallography Open Database"}, "ground_state": {"method": "r²SCAN", "program": "dft", "energy_above_hull_meV_per_atom": 0, "magnetic_order": "none"}, "notes_on_the_results": {"notes": ["The bands are r²SCAN's, corrected by a fit to HSE06's own levels at 37 k-points. Near the edges the fit misses a point that is left out of it by about 2 meV, on average.", "The bands have a gap of 4.26 eV, against a gap of 3.28 eV in r²SCAN with spin–orbit coupling.", "Within 0.3 eV of their top, the valence bands have maxima at A (one valley, shared by 2 bands), at A (one valley, 0.02 eV lower), at Γ (one valley, 0.23 eV lower) and at a point near k = (0, 0, 0.22) (2 valleys, 0.29 eV lower). Here k is in the reciprocal axes of the conventional cell. Valleys with a barrier of under 15 meV between them count as one.", "The highest power factor is sought among the dopings of 10¹⁷ to 10²¹ per cm³ that give the coefficient the carriers' own sign, and leave the Fermi level within 0.5 eV of the gap. At 300, 600 and 900 K it is still rising at one of those limits."], "on_the_method": {"known_error": "In our only tests with gaps over 1 eV in r²SCAN, on three oxides and TiCoSb, whose gaps reach 2.2 eV, it fell short of all 14 measured coefficients, typically by a third."}}, "run_times": {"this_property": ["r²SCAN+SOC single point with band energies, 5 runs (15 atoms, 4×4×4 k-mesh): from 9 s (bands at 6 k-points) to 28 s (bands at 70 k-points) on 16 vCPUs (AMD EPYC), summing to 83 s.", "Gaussian-process model of a hybrid's correction to the bands, 3 runs: 1 to 2 s each on 4 vCPUs (AMD EPYC), summing to 5 s.", "HSE06+SOC single point with band energies, 2 runs (15 atoms, 18 k-points, light settings): 89 s (bands at 13 k-points) and 1.8 min (bands at 18 k-points) on 16 vCPUs (AMD EPYC).", "BoltzTraP2, band interpolation and Boltzmann transport (15 atoms, 15 bands, 139 irreducible k-points): 5 s on 4 vCPUs (AMD EPYC).", "BoltzTraP2, band interpolation and search for valleys (15 atoms, 15 bands, 139 irreducible k-points): 2 s on 4 vCPUs (AMD EPYC).", "Together these used 75 vCPU-minutes."]}}